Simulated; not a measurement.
{"property": "capture of carriers at a defect's level", "host": "polar orthorhombic HfO₂", "formula": "HfO2", "space_group": "Pca2_1", "defect": "an interstitial O", "symbol": "O_i", "level": "(+2/+1)", "method": "Every value is calculated by DFT, and not measured, in our plane-wave PAW DFT code. Each is under its method's name: the screened hybrid HSE06; DD-r²SCAN, which is r²SCAN with a share of 1/ε∞ = 0.212 of unscreened exact exchange; the middle-range hybrid HISS; or plain r²SCAN, whose gap is too narrow. The cell has 144 sites, on r²SCAN's lattice, with one mean-value k-point and smooth cutoffs centred on 510 eV (HSE06 and HISS) and 540 eV (DD-r²SCAN and r²SCAN). Each charge's start came from a search of many sites, shapes and spins in r²SCAN and HSE06, on an earlier build. HSE06 relaxed those starts. To find two states that a downhill path joins, one charge's structure is then given the other charge and relaxed. Each method relaxed both states at those spins, and followed each along the line through the minima, with closed shells kept unpolarised. Lower electronic states were searched for at both minima's structures, and not at the other points. The points take a looser SCF tolerance than the default, which moved a test's energy by under 0.2 meV. Where the carrier leaves its orbital on the defect, the difference of the two curves is extended as a straight line. Levels have Kumagai and Oba's correction (Phys. Rev. B 89, 195205), and count from that method's own band edges. The ions beyond the cell are added, as a second vibration that a point charge displaces, to the relaxation energies, Huang–Rhys factors, light, barriers and cross-sections. Cross-sections follow Alkauskas, Yan and Van de Walle (Phys. Rev. B 90, 075202), on each method's anharmonic curves. All take HSE06's electron–phonon coupling with the bands within 26 meV of the edge, uncorrected for the cell's charge, and a point charge's Sommerfeld factor at HSE06's harmonic mean mass. That analysis is by our own code. There is no spin–orbit coupling, dispersion term, vibrational entropy or narrowing of the gap by vibrations.", "lab_check": {"result": "This kind missed most of the marks that were set before it was compared with measurements. Only its levels passed. The figures are HSE06's, mostly for Si, Ge and GaN, and no gate oxide or silicon nitride was checked.", "levels": "Passed in HSE06 and DD-r²SCAN, and missed in the other two. 55 of 57 were found, and missed by 0.13 eV on average (10% of the gap), and by up to 0.67. DD-r²SCAN's missed by 0.13, HISS's by 0.18 and r²SCAN's by 0.28. Differences within a host missed by 0.14 eV, which is 90% of their mean size, though those over 0.2 eV had the right sign in 93% of pairs. The only three in oxides (Ga₂O₃ and ZnO) were all about 0.4 eV too shallow (34 to 71% of their depth). HSE06's gaps of GaN and AlN are 8% too narrow, and the other hybrids' 5 to 16% too wide. Oxides' gaps may be further off.", "relaxation_energies": "Missed. 20 were too large by 0.17 eV on average (53% of the measured mean), as an offset and not a factor, and the other hybrids' were larger still. In GaN about 0.07 eV of that comes from how the measured ones are defined. Changes within a host were good to 28%, and those over 0.1 eV had the right sign in 96% of pairs. Ten phonon energies were 37% too low, largely as they leave out the ions beyond the cell.", "light": "Missed. All 16 energies were too low, by 0.45 eV on average (17%; DD-r²SCAN's missed by 12% and HISS's by 11%) and by up to 1.3 in ZnO, though changes over 0.2 eV within a host all had the right sign. Ten widths in GaN were within 11% on average, but their order was unreliable.", "cross_sections": "Missed badly. 30 of 44 got a value. The 16 that release under three times their relaxation energy were off by a median factor of 10, and by up to 10⁵. The other 14 were off by a median factor of about 6,000, and by up to 10¹⁰ or more, nearly all too low, as were all 7 at attractive centres.", "barriers": "Missed. The cross-sections' own had a value for only 11, which missed by 0.02 eV on average, or as much as their size. Of the 16 classical barriers on the curves, 8 were under 0.1 eV, and the rest were 0.12 to 2.3 eV. So a high barrier or a small cross-section here doesn't show that the real capture is slow."}, "known_error": "A random sample, of 69 levels of 25 defects, was repeated in HSE06 in a cell about twice as large, at one k-point. In gaps over 2 eV the levels moved by 0.3% of the gap on average, the relaxation energies by 1.5% of their mean and the barriers by 5% of theirs. In narrower gaps those were 1.3%, 7% and 27%, the last mostly in a few cases. Cross-sections typically moved under twofold, but at worst by over 10⁵ (in Ge). By the later, fuller set of those repeats, about one in nine distances between the minima, and one in seven Huang–Rhys factors, moved by 10% or more. Searching 26 crossings in all coordinates changed their barriers by about 20% of their mean, and lowered 5 by over 0.1 eV. In a small cell, VASP's HSE06 repeated 172 sums of the two relaxation energies to 0.3% of their mean in the wider gaps, and to 0.5% in the narrower. In one more it ended in another electronic state, and was 55% higher. A barrier that rests on an extended curve is rough. Searching 61 defects again, with three times the random moves, found a lower state at 7 of their 183 stable charges (4%).", "definitions": "Q is the mass-weighted distance along the straight line from the higher charge's minimum (x = 0) to the lower's (x = 1). A charge's relaxation energy is its energy at the other's structure above its own minimum. Its phonon energy is from the cell's curvature along Q about that minimum, and its Huang–Rhys factor counts the phonons in its relaxation. A barrier on the curves is the least classical energy at which the two states meet, with the carrier at its band's edge. Tunnelling or a crossing off the line can make a real activation energy far lower, and a repulsive centre's field adds to it. Marcus's is (released − λ)²/4λ, for the mean relaxation energy λ, where the two are within twofold. A capture is inverted if it releases more than the final charge's relaxation energy. Light's energies are vertical ones, between the level and that band's edge. They're given where they lie in the gap and both charges keep the carrier on the defect, and don't show that it glows. A width is at half height, for a Gaussian. It takes one vibration along the line for all those in the cell, and so is narrower than they would give wherever soft and stiff ones both take part. A cross-section is for direct capture by many phonons alone, into one final structure, and is the coefficient over √(3kT/m), with the density-of-states mass. It leaves out capture through excited or hydrogen-like states, other vibrations, Auger capture and light, so a real one can be far larger. The carrier is taken to be in its band, though many oxides trap holes by themselves. A host's atom between the sites, with an empty site beside it, has sometimes just swung aside by about 1 Å, with its bonds whole. A small v is a vacancy.", "notes_with_values_in_HSE06_unless_they_name_another_method": ["Some of these results are doubtful; see the notes after them."], "band_gap_eV": {"HSE06": 6.09, "DD-r²SCAN": 6.88, "HISS": 6.97, "r²SCAN": 4.94}, "level_above_valence_band_eV": {"HSE06": 0.35, "DD-r²SCAN": 0.58, "HISS": 0.83, "r²SCAN": -0.56}, "distance_between_the_minima_u½Å": {"HSE06": 6.07, "DD-r²SCAN": 6.06, "HISS": 6.19, "r²SCAN": 5.45}, "longest_move_of_an_atom_Å": {"HSE06": 0.67, "DD-r²SCAN": 0.67, "HISS": 0.68, "r²SCAN": 0.61}, "part_of_each_relaxation_energy_from_ions_beyond_the_cell_eV": 0.29, "states": [{"charge": 2, "net_spin_μB": 0, "structure_in_HSE06": "One O lies between the sites, with 2 O at 1.41 to 1.44 Å and 2 Hf at 2.19 to 2.21 Å. Of the host's other atoms, these have drawn together: Hf–O from 3.42 to 2.71 Å. Of the host's other atoms, these have drawn apart: Hf–O from 2.14 to 3.03 Å.", "relaxation_is_a_rough_one_from_an_extended_curve_in": "HSE06 and r²SCAN", "relaxation_energy_eV": {"HSE06": 1.52, "DD-r²SCAN": 1.53, "HISS": 2.18, "r²SCAN": 1.0}, "phonon_energy_meV": {"HSE06": 52, "DD-r²SCAN": 52, "HISS": 61, "r²SCAN": 38}, "Huang_Rhys_factor": {"HSE06": 27.0, "DD-r²SCAN": 27.0, "HISS": 35.0, "r²SCAN": 22.0}}, {"charge": 1, "net_spin_μB": 1, "structure_in_HSE06": "One O lies 0.74 Å from a 3-fold site of O, with 1 O at 1.30 Å and 2 Hf at 2.14 to 2.19 Å. Of the host's other atoms, these have drawn together: Hf–O from 3.42 to 2.86 Å. Of the host's other atoms, these have drawn apart: Hf–O from 2.14 to 3.02 Å.", "relaxation_energy_eV": {"HSE06": 4.35, "DD-r²SCAN": 4.42, "HISS": 4.97, "r²SCAN": 3.57}, "phonon_energy_meV": {"HSE06": 25, "DD-r²SCAN": 26, "HISS": 28, "r²SCAN": 21}, "Huang_Rhys_factor": {"HSE06": 170.0, "DD-r²SCAN": 170.0, "HISS": 170.0, "r²SCAN": 160.0}}], "electron_capture": {"reaction": "O_i(+2) + e⁻ → O_i(+1)", "centre": "attractive", "energy_released_eV": {"HSE06": 5.73, "DD-r²SCAN": 6.29, "HISS": 6.14, "r²SCAN": 5.5}, "barrier_rests_on_an_extended_curve_in": "HSE06, DD-r²SCAN, HISS and r²SCAN", "barrier_on_the_curves_eV": {"HSE06": "0.2 to 0.3, by where the extension begins", "DD-r²SCAN": "0.3 to 0.5, by where the extension begins", "r²SCAN": "0.3 to 0.6, by where the extension begins"}, "emitted_light_eV": {"HSE06": 1.39, "DD-r²SCAN": 1.87, "HISS": 1.17, "r²SCAN": 1.93}, "its_width_at_0_K_eV": {"HSE06": 0.98, "DD-r²SCAN": 1.04, "r²SCAN": 1.02}, "doubts_on_the_cross_section": "In HISS the curves cross close to the minimum at which the coupling was taken, where a coupling that is linear in the move vanishes, so the cross-section may be off tenfold or more, mostly by being too small. An attractive centre often captures much faster through its hydrogen-like states.", "direct_multiphonon_cross_section_at_300_K_cm²": {"HISS": 1.3e-14}, "in_HSE06": {"coupling_eV_per_u½Å": 0.19, "coupling_taken_at": "O_i(+2)", "Sommerfeld_factor_at_300_K": 20.0}}, "hole_capture": {"reaction": "O_i(+1) + h⁺ → O_i(+2)", "centre": "repulsive", "energy_released_eV": {"HSE06": 0.35, "DD-r²SCAN": 0.58, "HISS": 0.83, "r²SCAN": -0.56}, "barrier_rests_on_an_extended_curve_in": "r²SCAN", "absorbed_light_that_frees_the_carrier_eV": {"HSE06": 4.7, "DD-r²SCAN": 5.01, "HISS": 5.8, "r²SCAN": 3.01}, "direct_multiphonon_cross_section_at_300_K_cm²": {"HSE06": 1.1e-24, "DD-r²SCAN": 8.6e-23, "HISS": "under 1e-24", "r²SCAN": "under 1e-24"}, "in_HSE06": {"coupling_eV_per_u½Å": 0.021, "coupling_taken_at": "O_i(+2)", "Sommerfeld_factor_at_300_K": 0.0097, "coefficient_at_300_K_cm³_per_s": 6.9e-18, "cross_section_cm²": {"150 K": "under 1e-24", "450 K": 8e-22}}}, "agreement_between_methods": {"the_level_lies": {"in the gap's lower half": "HSE06, DD-r²SCAN and HISS", "outside the gap": "r²SCAN"}, "the_electron's_capture_is": {"inverted": "HSE06, DD-r²SCAN, HISS and r²SCAN"}, "the_hole's_capture_is": {"not inverted": "HSE06, DD-r²SCAN, HISS and r²SCAN"}, "range_of_λ_among_the_hybrids_as_percent_of_its_mean": 20}, "atoms_in_HSE06": {"orbital_that_takes_the_carrier": "By Löwdin's projections at x = 0.5 and one k-point, which can make like atoms differ, it has 33% on O3 (mostly p), 32% on O1 (mostly p) and 13% on O2 (mostly p), and 3% on the half of the atoms that is furthest from the defect.", "bonds_and_near_distances_that_change_most_Å_from_+2_to_+1": ["O3–O1 1.442 → 2.437", "O1–Hf6 3.608 → 3.002", "O1–Hf5 3.339 → 2.994", "Hf3–O3 2.426 → 2.155", "O3–Hf4 2.220 → 2.038", "O3–Hf1 2.323 → 2.169"], "columns": "atom | place at x = 0, in Å from the defect's middle | move to x = 1, in Å | moments at x = 0 and 1, in μB | Bader charges likewise", "nearest_atoms": ["O1 | 0.00 0.00 0.00 | -0.65 0.07 -0.14 | 0.00 0.46 | -0.25 -0.39", "O2 | -0.78 -0.31 1.14 | -0.23 0.06 -0.07 | 0.00 0.35 | -0.63 -0.47", "O3 | 1.37 0.21 0.39 | 0.31 0.24 0.09 | 0.00 0.04 | -0.69 -1.36", "Hf1 | -0.12 1.71 1.36 | 0.14 -0.08 -0.10 | 0.00 0.00 | 2.73 2.75", "Hf2 | -0.34 -1.44 -1.64 | -0.04 0.00 0.00 | 0.00 0.01 | 2.76 2.75", "O4 | 0.55 0.32 -2.26 | -0.03 0.00 0.04 | 0.00 0.00 | -1.36 -1.36", "O5 | 0.98 -2.29 -0.19 | -0.06 0.07 0.01 | 0.00 0.00 | -1.39 -1.40", "O6 | -2.09 -0.32 -2.08 | -0.05 0.01 -0.09 | 0.00 0.03 | -1.39 -1.36", "Hf3 | 2.23 1.46 -1.51 | -0.02 -0.07 0.12 | 0.00 0.00 | 2.78 2.79", "Hf4 | 2.60 -1.47 1.16 | -0.06 0.19 -0.03 | 0.00 0.00 | 2.77 2.78", "Hf5 | -2.81 -1.36 1.19 | -0.07 -0.04 0.03 | 0.00 0.01 | 2.78 2.76", "Hf6 | -3.03 1.37 -1.39 | 0.00 0.01 -0.01 | 0.00 0.00 | 2.79 2.79"]}, "curves_in_HSE06": {"columns": "x | Q in u½Å | the cell's energy in eV above its own minimum, of O_i(+2) | of O_i(+1). Brackets mark a point that the curve leaves out, as one charge's electrons are changing their state there or before it, and a dash one that wasn't obtained.", "points": ["-0.34 | -2.07 | 2.678 | –", "-0.27 | -1.66 | 1.452 | –", "-0.20 | -1.19 | 0.614 | –", "-0.16 | -0.97 | 0.378 | (5.353)", "0.00 | 0.00 | 0.000 | 4.053", "0.17 | 1.01 | 0.190 | 2.217", "0.33 | 2.02 | 0.505 | 1.092", "0.50 | 3.04 | 0.764 | 0.519", "0.67 | 4.05 | 0.947 | 0.236", "0.83 | 5.06 | 1.070 | 0.069", "1.00 | 6.07 | (1.167) | 0.000", "1.25 | 7.58 | (1.417) | 0.194", "1.43 | 8.69 | (1.809) | 0.605", "1.65 | 10.04 | (2.576) | 1.396", "1.89 | 11.47 | (3.741) | 2.594"]}, "host_crystal": {"primitive_cell_Å": ["0.0000 5.0301 0.0000", "0.0000 0.0000 5.0588", "5.2461 0.0000 0.0000"], "supercell_matrix": [[-2, 1, -1], [1, -2, -1], [-1, -2, 1]], "nearest_image_Å": 12.4, "means_over_directions_in_r²SCAN": {"optical_permittivity": 4.71, "static_permittivity": 21.6, "mean_longitudinal_optical_phonon_meV": 81}, "masses_of_one_band_and_valley_in_HSE06": {"electron": {"density_of_states": 1.9, "harmonic_mean": 1.8}, "hole": {"density_of_states": 3.5, "harmonic_mean": 1.9}}}, "notes_on_the_results": {"notes_with_values_in_HSE06_unless_they_name_another_method": ["This O_i(+2) lies 0.72 eV above the lowest that was found at that charge, and so is metastable. The level between the two charges' lowest states is at 1.08 eV from the valence band's edge.", "At the other charge's structure O_i(+2) has a lower electronic state than the one whose values are given: by 0.63 eV in DD-r²SCAN (net spin 2 μB) and 0.85 eV in HISS (net spin 0 μB).", "O_i(+1) is never the lowest charge (a negative U), by at least 0.14 eV: +2 and 0 are equal at 0.93 eV from the valence band's edge.", "In HSE06, DD-r²SCAN, HISS and r²SCAN an atom moves by over 0.6 Å, so one straight vibration describes the change only roughly.", "In r²SCAN the level lies outside the gap, so one of the two charges would give up its carrier to a band.", "With no defect, this host traps two holes in HSE06 as an O–O bond, and this level is little deeper than that, if at all. "]}, "run_times": ["HSE06 relaxation and search for lower electronic states in our DFT code, 4 runs (145 atoms): 28 to 39 s each on one H100.", "HSE06 in our DFT code: both charges' relaxations, the points of both curves, and the searches for lower electronic states (145 atoms): 304 s on one H100.", "HSE06 relaxation of the perfect supercell, and band edges in the primitive cell, in our DFT code (144 atoms): 20 s on one H200.", "HSE06 electron–phonon couplings with the band edges in our DFT code (145 atoms): 80 s on one H100.", "DD-r²SCAN in our DFT code: both charges' relaxations, the points of both curves, and the searches for lower electronic states (145 atoms): 451 s on one H100.", "DD-r²SCAN relaxation of the perfect supercell, and band edges in the primitive cell, in our DFT code (144 atoms): 23 s on one H200.", "HISS in our DFT code: both charges' relaxations, the points of both curves, and the searches for lower electronic states (145 atoms): 437 s on one H100.", "HISS relaxation of the perfect supercell, and band edges in the primitive cell, in our DFT code (144 atoms): 46 s on one H200.", "r²SCAN in our DFT code: both charges' relaxations, the points of both curves, and the searches for lower electronic states (145 atoms): 1,365 s on 32 vCPUs (AMD EPYC 9755).", "r²SCAN relaxation of the perfect supercell, and band edges in the primitive cell, in our DFT code (144 atoms): 34 s on 32 vCPUs (AMD EPYC)."]}